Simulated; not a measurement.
{"formula": "TmAcW2N6", "space_group": "C2/c", "property": "band gap", "method": {"name": "HSE06, without phonons or spin–orbit coupling, but for the values that name the coupling", "program": "our DFT code", "known_error": "In our tests on six semiconductors with 4f electrons in the core, HSE06's gap was narrower than the measured one, mostly an edge of absorption, by 0.35 eV on average and by up to 0.6."}, "notes": ["HSE06's band edges were sought on its k-mesh, at points where the ground state's bands lie at or near their edges, and where its own levels pointed to a narrower gap. So a place that symmetry doesn't fix is usually taken from those bands, and is only rough.", "Real 4f levels can lie within the gap, and absorb light below it.", "Coordinates of k are in the reciprocal axes of the conventional cell.", "The remaining notes are on the crystal's structure and ground state.", "Tm is calculated as trivalent, with its 4f electrons held in the core, so their moment and levels are left out. Its PAW file is pslibrary's, regenerated with an added f projector that was set by agreement with VASP.", "Tm's empty 4f level may really lie below the conduction band, and narrow the gap.", "The ground state's values with spin–orbit coupling are our DFT code's without it, plus the changes that VASP finds in r²SCAN, since our DFT code can't add it with our PAW files that hold 4f electrons in the core."], "values": {"band_gap_eV": 3.26, "gap_type": "indirect", "valence_top_at": "Γ", "conduction_bottom_at": "near k = (0.15, 0, −0.38)", "least_direct_gap_eV": 3.45, "least_direct_gap_at": "near k = (0.04, 0, 0.05)", "band_gap_with_spin_orbit_eV": 3.22, "least_direct_gap_with_spin_orbit_eV": 3.4}, "structure": {"cell": {"a": 10.689, "b": 9.951, "c": 6.102, "beta": 106.55}, "sites": [["Tm", "4e", 0, 0.0866, 0.25], ["Ac", "4e", 0, 0.6903, 0.25], ["W", "8f", 0.2135, 0.4088, 0.2801], ["N", "8f", 0.107, 0.0965, 0.6345], ["N", "8f", 0.1424, 0.2484, 0.1853], ["N", "8f", 0.1467, 0.4818, 0.5163]], "relaxed_in": "r²SCAN", "starting_structure": "a calculated one from the Alexandria database"}, "ground_state": {"method": "r²SCAN", "program": "our DFT code", "energy_above_hull_meV_per_atom": 0, "band_gap_eV": 2.59, "band_gap_with_spin_orbit_eV": 2.55, "magnetic_order_without_4f_moments": "none"}, "notes_on_the_results": {"notes": ["The gap with spin–orbit coupling is HSE06's, less the 0.04 eV that the coupling takes from the gap in VASP's r²SCAN on this structure. That is only an estimate. The least direct gap with it is estimated in the same way. The coupling can't be added in our DFT code, since our PAW files with 4f electrons in the core are only scalar-relativistic."]}, "run_times": {"this_property": ["Our DFT code, HSE06 single point with band energies (20 atoms, 36 k-points, bands at 8 k-points): 7.2 min on 32 vCPUs (Intel Xeon)."]}}